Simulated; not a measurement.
{"formula": "K2NpI4Cl2", "space_group": "C2/m", "property": "orbital make-up of the electronic states", "method": {"name": "r²SCAN+U (U = 1 eV on Np), with Löwdin's projections of the states", "program": "dft", "known_error": "We haven't tested it with a U on an f shell, and without a U another choice of orbitals often changes a share by 10 to 60% of itself, and typically moves a centre by 0.1 eV, or by 0.3 for an early metal's d and 0.7 for a metal's p."}, "notes": ["The DFT code projects the states on free atoms' orbitals, made orthogonal by Löwdin's method, and our own script averages over energy, so counts and shares are approximate.", "A shell's centre is the mean energy of the middle 80% of its filled states, over all its element's atoms, and its marks are the means around their 10% and 90% points. Its count includes its share of the bonds, so a formally empty shell has one too.", "Energies are from the valence-band top, and states are counted down to −12 eV, or −17 for K 3p, Np 6d, I 5p and Cl 3p. A shell may have gaps between its marks, so its centre is a mean and needn't be a level. Weight in a distant band can pull a mark far out, and the centre too.", "The U lowers the filled states of the shell that it acts on and raises the empty ones, so these figures depend on its size.", "In reality the 5f states of Np are much changed by spin–orbit coupling and by correlation, which are left out, so their figures are only a rough guide.", "The shares of the highest filled and the lowest empty state are means over any states that are degenerate with them. Those within 0.3 eV can differ, since a flatter band nearby can outweigh that state.", "The rest of the states lies in shells that aren't named, such as most elements' outer s, or in no orbital, as between the atoms. Most metals' empty p shells aren't projected on, so their neighbours' counts and shares take in part of that weight.", "The d shell of Np is wide enough to take in part of the neighbours' states, so its weight in the filled states can be too high.", "These states are calculated without spin–orbit coupling, which would split I 5p.", "The remaining notes are on the crystal's structure and ground state.", "The ground state's moments on neptunium are the spins alone, without the orbital moments that spin–orbit coupling brings. The real moments on neptunium, and their order, may be quite different, or they may vanish.", "r²SCAN+U can choose the wrong magnetic order, or give one to a crystal that really has none."], "caution": "The crystal's structure or ground state is in some doubt; see the notes after the results.", "values": {"filled_shells": {"K 3p": {"electrons_per_atom": 6.0, "centre_eV": -13.12, "lower_mark_eV": -13.2, "upper_mark_eV": -13.1}, "Np 6d": {"electrons_per_atom": 2.3, "centre_eV": null, "lower_mark_eV": null, "upper_mark_eV": -1.3}, "Np 5f": {"electrons_per_atom": 3.9, "centre_eV": -1.35, "lower_mark_eV": -2.3, "upper_mark_eV": -0.6}, "I 5p": {"electrons_per_atom": 5.4, "centre_eV": -1.18, "lower_mark_eV": -2.3, "upper_mark_eV": -0.4}, "Cl 3p": {"electrons_per_atom": 5.4, "centre_eV": -2.46, "lower_mark_eV": -3.3, "upper_mark_eV": -1.3}}, "shares_within_0.3_eV_of_the_valence_band_top_percent": {"I 5p": 92, "Np 5f": 5, "Cl 3p": 2, "the rest": 1}, "shares_within_0.3_eV_of_the_conduction_band_bottom_percent": {"Np 5f": 82, "I 5p": 11, "Cl 3p": 5, "the rest": 2}, "shares_of_the_highest_filled_state_percent": {"I 5p": 99}, "shares_of_the_lowest_empty_state_percent": {"Np 5f": 83, "I 5p": 13, "Cl 3p": 2, "the rest": 1}}, "structure": {"cell": {"a": 13.295, "b": 8.372, "c": 8.226, "beta": 127.1}, "sites": [["K", "4i", 0.2468, 0, 0.7726], ["Np", "2a", 0, 0, 0], ["I", "8j", 0.0449, 0.2538, 0.2967], ["Cl", "4i", 0.2363, 0, 0.1505]], "relaxed_in": "r²SCAN+U (U = 1 eV on Np)", "starting_structure": "a calculated one from the Alexandria database"}, "ground_state": {"method": "r²SCAN+U", "program": "dft", "energy_above_hull_meV_per_atom": 52, "magnetic_order": "antiferromagnetic"}, "notes_on_the_results": {"notes": ["Part of Np 6d lies far down, among the s bands, which pull its lower mark down to −12.6 eV, and can pull its centre too, which comes out at −3.60 eV, so neither is given as a value.", "The highest energy at which K 3p holds most of the states is −13.06 eV, and the next band begins 1.40 eV above that.", "The remaining notes are on the crystal's structure and ground state.", "The spins lie 7.9 Å or more apart and hardly couple, so they would be paramagnetic at all but the lowest temperatures.", "The electrons with a U may settle in several states, and this is the lowest that a search found in this cell."]}, "run_times": {"this_property": ["r²SCAN+U single point with density of states (18 atoms, 48 k-points, 245-point k-mesh for the density of states, spin-polarised): 3.0 min on 16 vCPUs (Intel Xeon)."]}}